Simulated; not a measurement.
{"formula": "In2ZrI6", "space_group": "R-3", "property": "refractive index and optical absorption", "method": {"name": "r²SCAN+rVV10 by independent particles, moved to HSE06's gap, without excitons, local fields, phonons or spin–orbit coupling", "program": "dft", "known_error": "In our tests on 54 crystals with direct gaps over 1.2 eV, it missed the refractive index measured below the gap by 3% on average, while Abbe numbers were about a quarter too high, and absorption near the edge was often only half the measured."}, "notes": ["Local fields would lower the index and the absorption most for light polarised perpendicular to its layers. In our tests on four layered semiconductors, that index less the one within the layers was 0.2 to 0.6 too high, so a large birefringence may be half the real one, and a small one many times too small or of the wrong sign. If p, d or f levels of I form a band edge, spin–orbit coupling mixes them, which can brighten a weak or forbidden transition, though not one that parity forbids.", "The onsets share the error of HSE06's gap. In our tests on 31 oxides and halides of Zn, Cd, Ga, In, Ge, Sn or Sb, HSE06's gap was nearly always narrower than the measured one, by 0.55 eV on average.", "Coordinates of k are in the reciprocal axes of the conventional cell.", "The remaining notes are on the crystal's structure and ground state.", "The gap of a halide in r²SCAN+rVV10 is typically 25 to 35% too narrow, by our tests."], "caution": "Some of these results are doubtful; see the notes after them.", "structure": {"cell": {"a": 8.038, "c": 19.297}, "sites": [["In", "6c", 0, 0, 0.3015], ["Zr", "3a", 0, 0, 0], ["I", "18f", 0.0664, 0.3195, 0.0853]], "relaxed_in": "r²SCAN+rVV10", "starting_structure": "a calculated one, made by putting other elements into a structure from the Materials Project or the Crystallography Open Database and relaxing it with the learned potential PET-OMat"}, "values": {"refractive_index_at_long_wavelengths": 2.57, "electronic_permittivity": 6.64, "refractive_index_at_589_nm": 4.08, "refractive_index_at_589_nm_by_polarisation": {"across c": 4.77, "along c": 2.69}, "birefringence_at_long_wavelengths": 0.308, "birefringence_at_589_nm": 2.086, "abbe_number": null, "onset_of_direct_absorption_at_1_per_μm_eV": 2.05, "onset_above_band_gap_eV": 0.09, "onset_of_direct_absorption_at_10_per_μm_eV": 2.11, "direct_absorption_at_589_nm_per_μm": 8.9, "efficiency_of_an_ideal_solar_cell_0.5_μm_thick_by_direct_absorption_percent": 20.4}, "ground_state": {"method": "r²SCAN+rVV10", "program": "dft", "energy_above_hull_meV_per_atom": 11, "magnetic_order": "none"}, "notes_on_the_results": {"notes": ["Every transition is moved up by 0.44 eV, which makes the least direct gap 2.05 eV, as in HSE06. The band gap in HSE06 is 1.97 eV, and without phonons nothing is absorbed between the two.", "The transition across r²SCAN+rVV10's least direct gap, at the zone-boundary point k = (0, 0.5, 1), is weak: its Kane energy 2|p|²/m is 0.62 eV, as a mean over polarisations (0.91 across c and 0.04 along c). The first transition at that point whose mean Kane energy is 1 eV or more lies 1.54 eV higher. But absorption is strong just above that gap, so the transition across the least direct gap doesn't describe the edge.", "The polarisations' onsets lie close together: their spread, from where one reaches 1 per μm to where all do, is 0.07 eV.", "Up to 9 eV, the mean ε₂, smoothed by 0.1 eV, has peaks of 9.5 at 2.3 eV, 3.8 at 3.2 eV, 10 at 5.3 eV and 3.6 at 8.4 eV.", "Light of 589 nm lies above the direct gap, so the index there is the real part of a complex one, which we haven't tested and which can change fast with the wavelength. The mean index doesn't rise from 656 nm to 486, where it is 3.15 and 2.14, so it has no Abbe number.", "The mean indices, the absorption, its onsets and the efficiency are from n and k averaged over the three principal polarisations, whose permittivities are the eigenvalues of the complex tensor. The electronic permittivity is the mean of those eigenvalues in the static limit, and so needn't be the mean index squared. At 589 nm the three polarisations have indices of 2.69, 4.77 and 4.77, and coefficients 4πk/λ of 0.72, 13 and 13 per μm. Where the polarisations differ much, a real film or powder can be far from their mean, depending on its grains' size and orientation.", "Sunlight (AM1.5G) offers 15.3 mA/cm² above the band gap of 1.97 eV, of which a film 500 nm thick on a mirror, with no reflection at its front, absorbs 13.3 by direct transitions. With only the radiative loss of a perfect absorber with that gap, a film's efficiency would be 20.4%.", "Spin–orbit coupling, which is left out, narrows the least direct gap by 0.06 eV, and may move the onsets by as much.", "The remaining notes are on the crystal's structure and ground state.", "The crystal's relaxation moved far from the starting structure.", "The crystal lies 11 meV per atom above another structure of this formula, one from Alexandria in space group P2_1/c."]}, "run_times": {"this_property": ["HSE06 single point with band energies (9 atoms, 3×3×3 k-mesh, bands at 5 k-points): 17 s on 16 vCPUs (AMD EPYC).", "r²SCAN+rVV10 single point with independent-particle optics (9 atoms, 4×4×4 k-mesh, 136 bands, k·p interpolation between the k-points): 85 s on 4 vCPUs (Intel Xeon).", "r²SCAN+rVV10 single point with independent-particle optics (9 atoms, 4×4×4 k-mesh, 1 k-point for the optics, 25 empty bands): 47 s on 4 vCPUs (Intel Xeon).", "Together these used 13 vCPU-minutes."]}}